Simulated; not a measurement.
{"formula": "PbBi2S4", "space_group": "Pnma", "property": "relaxed structure and ground state", "method": {"name": "optB86b-vdW", "program": "VASP 6.6.1", "in_general": "The crystal is relaxed with density functional theory in VASP, a plane-wave PAW code, using optB86b-vdW, a nonlocal van der Waals functional, with spin. DFT starts from a learned potential's guess (PET-MAD or PET-OMat) where that lies near the starting structure, and from the starting structure too where the guess goes far. A few collinear magnetic orders are tried wherever a moment survives, and the relaxation keeps the starting symmetry unless such an order lowers it. All this is at 0 K, for perfectly ordered crystals, without zero-point energy, spin–orbit coupling or a Hubbard U. VASP gives the energies, forces and stresses, and our own optimiser moves the atoms and the cell, with the stress corrected for the finite cutoff.", "caveats": ["Spin–orbit coupling, which is left out, may narrow or close this gap. In our tests on 266 insulators with bismuth, pooled over methods from PBE and r²SCAN to hybrids and G₀W₀, it took 0.45 eV off the gap in the median, and up to 1.7."]}, "values": {"volume_Å3_per_atom": 24.97, "density_g_per_cm3": 7.16, "formation_energy_eV_per_atom": -0.481, "band_gap_eV": 1.07, "least_direct_gap_eV": 1.12, "magnetic_order": "none"}, "structure": {"cell": {"a": 11.728, "b": 4.087, "c": 14.583}, "sites": [["Pb", "4c", 0.2494, 0.25, 0.1529], ["Bi", "4c", 0.0657, 0.25, 0.8913], ["Bi", "4c", 0.1044, 0.25, 0.4038], ["S", "4c", 0.0167, 0.25, 0.2143], ["S", "4c", 0.0542, 0.25, 0.5919], ["S", "4c", 0.2631, 0.25, 0.8002], ["S", "4c", 0.3347, 0.25, 0.5126]], "relaxed_in": "optB86b-vdW", "starting_structure": "a measured one from the Crystallography Open Database", "before_relaxation": {"space_group": "Pnma", "cell": {"a": 11.802, "b": 4.076, "c": 14.569}, "sites": [["Pb", "4c", 0.2467, 0.25, 0.1526], ["Bi", "4c", 0.0681, 0.25, 0.8906], ["Bi", "4c", 0.1019, 0.25, 0.4053], ["S", "4c", 0.0174, 0.25, 0.2117], ["S", "4c", 0.0532, 0.25, 0.5931], ["S", "4c", 0.2587, 0.25, 0.7972], ["S", "4c", 0.3356, 0.25, 0.5161]]}}, "measured": ["Measured at an unlisted temperature: a = 11.802 Å, b = 4.076 Å and c = 14.569 Å (Olsen et al., Physics and Chemistry of Minerals, 2007; COD 9010916). The relaxed volume is 0.3% smaller. In the measured cell, the relaxed fractional coordinates put every atom within 0.07 Å of its measured place."], "notes_on_the_results": {"notes": ["Relaxed PbBi₂S₄: space group Pnma, 28 atoms in the primitive cell, 24.97 Å³ per atom, 7.16 g/cm³", "Neighbours: Pb has 7 S at 2.87 to 3.20 Å [1 more S at 3.68 Å]. Bi1 has 6 S at 2.67 to 3.05 Å [BiS₆ octahedron, uneven bonds, angles 87 to 97°]. Bi2 has 7 S at 2.76 to 3.13 Å. S1 has 3 Bi (2 at 2.74 and 1 at 2.95 Å) and 1 Pb at 2.87 Å. S2 has 3 Bi (2 at 2.76 and 1 at 2.80 Å) and 2 Pb at 3.20 Å. S3 has 3 Bi (1 at 2.67 and 2 at 2.98 Å) and 2 Pb at 2.97 Å. S4 has 4 Bi (2 at 2.94, 1 at 3.05 and 1 at 3.13 Å) and 2 Pb at 3.05 Å.", "DFT ends in this structure both from the starting structure and from a learned potential's guess.", "Formation energy: −0.481 eV per atom, from fcc Pb (space group Fm-3m), rhombohedral Bi (space group R-3m) and orthorhombic S₈ (space group Fddd).", "Magnetism: no moments survive from a start with parallel spins.", "Band gap (optB86b-vdW): 1.07 eV, indirect, from a point near k = (0, 0.1, 0) to a point near k = (0.42, 0, 0). At their nearest, the two edges' k-points lie 0.27 Å⁻¹ apart. The least direct gap is 1.12 eV, at a point near k = (0.36, 0, 0). Spin–orbit coupling, which is left out, may narrow or close this gap. In our tests on 266 insulators with bismuth, pooled over methods from PBE and r²SCAN to hybrids and G₀W₀, it took 0.45 eV off the gap in the median, and up to 1.7. Here k is in the reciprocal axes of the conventional cell."]}, "run_times": {"this_calculation": ["The learned potential PET-MAD, first guess at the structure, which DFT may not use (28 atoms): 10 s on 4 vCPUs (AMD EPYC).", "VASP, optB86b-vdW single point, 3 runs (28 atoms): from 3.2 min (8 k-points, spin-polarised, light settings) to 8.5 min (32 k-points) on 32 vCPUs (AMD EPYC), summing to 16 min.", "The learned potential PET-OMat, finite-difference Hessian to precondition DFT's relaxation, 2 runs (28 atoms): 14 to 15 s each on 4 vCPUs (AMD EPYC).", "VASP, optB86b-vdW relaxation, 2 runs (28 atoms): 7.5 min (6 k-points, 4 steps) and 21 min (8 k-points, 10 steps) on 32 vCPUs (AMD EPYC).", "VASP, optB86b-vdW single point with band energies (28 atoms, 12 k-points, bands at 98 k-points): 31 min on 32 vCPUs (AMD EPYC).", "Together these used 40 vCPU-hours."]}}